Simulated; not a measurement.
{"film": "amorphous Al₂O₃", "guest": "Cs", "method": "Plane-wave PAW DFT in our DFT code, at Γ, in fixed periodic cells with one added atom of the guest. Many starts were proposed by a learned potential, and r²SCAN found every structure here, with a cutoff of 330 eV, coarse grids and a held total spin. Energies are single points at those structures, with a free spin and the program's search for lower electronic states, in r²SCAN, r²SCAN+rVV10 and PBEsol at 570 eV, and in HSE06 and DD-PBE0 at 510 eV. (The cutoffs are smooth, and the program's warnings quote their upper ends, 10% higher.) Another method may prefer another site, spin or path than r²SCAN's. DD-PBE0 is PBE0 with 1/ε∞ of exact exchange, here 0.36. A full shell with a wide gap was tested for a magnetic state only in r²SCAN. There is no spin–orbit coupling, and no thermal or zero-point term. A cell's highest filled and lowest empty Kohn–Sham levels are given where they lie at the guest, shifted for its images, which can put them outside the gap.", "cells": "The film is modelled by 6 periodic cells, with no surface, which were chosen from 8 for a low energy and a wide gap. First the learned potential PET-MAD-S 1.6 quenched them from the melt at a median rate of about 60 K/ps, with springs to keep hot anions from pairing. r²SCAN, in an earlier build of our DFT code, then aged each by keeping whichever of over 100 local disturbances lowered it, and r²SCAN+rVV10 relaxed it to zero stress. This record uses 4 of them.", "check_against_measurements": "We found no measured energy of solution or charge level to check these against. Ten ions' bonds in silica, two silicate glasses and As₂Se₃ were a mean of 3.7% from those in X-ray absorption, and mostly too long, which missed our mark of 3%. The measured ions have compensating charges nearby, which these lack, and six are in a glass of another composition.", "known_errors": "Cells scatter by a median 0.14 eV, and in 10 trials another seed's first search moved the stablest energy by a mean of 0.15 eV (each about 6% of a typical one), and at worst by 0.65 eV. In cells four times as large, 9 energies at charge +1 moved by a mean of 0.02 eV (about 1%), 16 at +2 by 0.10 eV (2%), and 10 at higher charges by 0.25 eV (5%), and at worst by 0.53 eV. About a tenth of charged sites have a potential that is centred away from the guest, and can be further off. VASP's r²SCAN, at the same structures, differed from 21 energies of solution by a mean of 0.04 eV (1.5%). A search twice as hard found a site over 0.1 eV lower for 16 of 81 charges, and ended that much higher for 3. Real films have rarer and deeper sites, and other defects, than a few small cells do, and their density may differ.", "film_alone": {"atoms_in_a_cell": {"Al": 44, "O": 66}, "density_g_per_cm3": 3.18, "r²SCAN_permittivity_at_Γ_as_a_median_of_three_cells": {"static": 7.99, "optical": 2.79}, "gap_at_Γ_eV": {"r²SCAN": 4.46, "r²SCAN+rVV10": 4.38, "PBEsol": 3.7, "HSE06": 5.53, "DD-PBE0": 7.41}}, "definitions": "An energy of solution is that of moving one atom from its own crystal (bcc Cs, relaxed in each semilocal method on a dense mesh), or from the vacuum, to the lowest site found in a cell. Any electrons go to or from the middle of that method's gap. A real contact sets another Fermi level, and each eV higher adds the charge × 1 eV, so a negative energy needn't mean that the metal dissolves. A charge is the whole cell's, and needn't be the guest's oxidation state. Its images are corrected by Kumagai and Oba's scheme. Charges from 0 to +1 were tried. A learned potential relaxed over 100 starts in a cell, in its voids and its bonds, and at each charge r²SCAN relaxed the lowest few and some others. The guest replaces no atom, so a slow reaction with the film could end lower. A charge has values only if r²SCAN leaves no loose electron, hole or spin in the film in at least half of the cells, though the film's own bonds may take up or give a pair of electrons. A level under 0 or over the gap lies in a band. Two of the film's atoms count as bonded up to 0.33 Å over their covalent radii's sum, unless both are Si, Ge, B or P and they share two or more N, O or C neighbours. A bond is listed as broken or made only if their distance also changes by over 0.5 Å, and a metal's contacts with metals, Si or Ge aren't listed.", "stablest_charge_at_mid-gap": {"r²SCAN": "+1", "r²SCAN+rVV10": "+1", "PBEsol": "+1", "HSE06": "+1", "DD-PBE0": "+1"}, "its_mean_energy_of_solution_eV": {"from_its_crystal": {"r²SCAN": -0.28, "r²SCAN+rVV10": -0.76, "PBEsol": -0.58}, "from_the_free_atom": {"r²SCAN": -0.96, "r²SCAN+rVV10": -1.53, "PBEsol": -1.35, "HSE06": -0.89, "DD-PBE0": -1.19}}, "references'_moments_μB": {"the_free_atom": 1.0}, "methods_agree_on": {"the_sign_from_its_crystal": true, "the_sign_from_the_free_atom": true}, "by_charge": {"+1": {"mean_from_its_crystal_eV": {"r²SCAN": -0.28, "r²SCAN+rVV10": -0.76, "PBEsol": -0.58}, "mean_from_the_free_atom_eV": {"r²SCAN": -0.96, "r²SCAN+rVV10": -1.53, "PBEsol": -1.35, "HSE06": -0.89, "DD-PBE0": -1.19}, "r²SCAN_lowest_sites": {"cell 1": {"from_its_crystal_eV": 0.0, "charge_correction_in_that_eV": 0.25, "film's_bonds_changed": {"broken": {"Al–O": 2}, "made": {"Al–O": 1}}, "neighbours_Å": "O 2.55, O 2.69, O 2.92, O 2.98, O 3.02, O 3.13, O 3.33, O 3.35, O 3.36, O 3.43, O 3.60", "guest's_Bader_charge_e": 0.82, "cell's_moment_μB": 0, "atoms_within_3.6_Å_of_the_guest_xyz": "O -1.94 1.65 -0.20; O 2.49 -1.00 -0.21; O -1.32 -2.59 0.32; O 2.12 0.39 2.06; O 1.50 1.03 -2.42; O -0.13 -1.52 2.74; Al 2.76 0.04 -1.68; Al -2.74 1.19 1.35; Al 1.89 -2.57 -0.80; O -3.21 -0.50 0.74; O 0.47 -2.78 -1.80; O -1.25 1.22 -2.87; Al -2.61 1.23 -1.75; O -0.10 3.15 -1.25; Al -0.22 -2.97 1.69; O 2.31 2.54 0.11; Al 1.04 -0.27 3.28; Al -1.34 -2.96 -1.44; Al -1.23 3.36 0.15; O 1.37 -3.20 0.87; O -1.69 -1.65 -2.72"}, "cell 2": {"from_its_crystal_eV": -1.23, "charge_correction_in_that_eV": 0.28, "film's_bonds_changed": {"broken": {"Al–O": 17}, "made": {"Al–O": 20}}, "neighbours_Å": "O 2.90, O 2.91, O 2.98, O 3.01, O 3.02, O 3.03, O 3.06, Al 3.12, O 3.21, O 3.30, O 3.52, O 3.66", "guest's_Bader_charge_e": 0.85, "cell's_moment_μB": 0, "atoms_within_3.6_Å_of_the_guest_xyz": "O 0.91 0.72 2.65; O 0.83 -2.62 -0.94; O 2.27 -1.64 1.04; O -0.67 2.66 1.26; O -1.94 2.09 -1.01; O 2.84 -0.29 -1.00; O -2.48 -1.28 -1.26; Al -2.79 0.56 -1.28; O 2.20 2.20 0.78; Al 2.45 -2.02 -0.72; O 1.35 0.65 -2.94; Al -2.34 2.18 0.87; O -3.26 0.69 0.47; O -1.50 0.80 -3.05; O -0.08 -3.26 1.29; O -1.25 -1.23 3.06; Al 3.25 1.36 -0.37"}, "cell 3": {"from_its_crystal_eV": 0.12, "charge_correction_in_that_eV": 0.22, "film's_bonds_changed": {"broken": {"Al–O": 5}, "made": {"Al–O": 6}}, "neighbours_Å": "O 2.63, O 2.69, O 2.82, O 2.94, O 2.95, O 2.99, O 3.01, O 3.02, Al 3.03, O 3.09, O 3.15, O 3.18", "guest's_Bader_charge_e": 0.79, "cell's_moment_μB": 0, "highest_filled_level": {"over_the_film's_valence_edge_eV": -0.23, "share_on_the_guest": 0.0}, "atoms_within_3.6_Å_of_the_guest_xyz": "O -0.30 -1.86 -1.85; O -1.85 0.47 1.91; O 1.88 2.10 -0.02; O 1.13 1.21 2.43; O 1.82 -2.23 0.68; O -0.76 2.53 -1.40; O 2.19 -1.38 -1.53; O -2.93 0.22 -0.69; Al 0.33 3.01 -0.06; Al 1.08 -2.71 -1.00; O 1.46 1.17 -2.47; O -0.38 -1.80 2.55; Al -2.09 -1.31 1.95; O -2.25 -2.20 0.47; Al -0.67 1.68 2.67; O -0.60 2.92 1.39; Al -0.20 1.73 -2.90; Al -1.78 -2.67 -1.16; Al 3.24 -1.11 -0.01; Al -3.25 0.88 0.85; Al 1.79 -0.50 -3.00; Al 2.68 1.74 1.61"}, "cell 4": {"from_its_crystal_eV": -0.02, "charge_correction_in_that_eV": 0.31, "film's_bonds_changed": "none", "neighbours_Å": "O 2.67, O 2.75, O 2.85, O 2.92, O 2.95, O 3.04, O 3.08, O 3.09, O 3.13, O 3.19, O 3.55, O 3.55", "guest's_Bader_charge_e": 0.81, "cell's_moment_μB": 0, "atoms_within_3.6_Å_of_the_guest_xyz": "O -0.96 0.34 -2.47; O 0.63 2.29 1.40; O -2.06 -1.68 1.02; O 2.38 -1.51 -0.75; O -0.13 -2.31 -1.83; O -1.95 1.40 1.86; O 0.58 -2.87 0.95; O 2.07 -0.54 2.24; O 2.89 1.02 0.65; Al 3.00 -0.71 0.73; Al 1.18 -2.86 -0.74; O -0.78 -1.05 2.91; Al -2.66 0.31 -1.78; Al -2.34 -0.33 2.19; Al 1.92 1.29 2.26; Al -0.84 -2.64 2.04; Al 0.60 3.43 0.10; Al -0.65 2.22 2.65; O 0.17 3.12 -1.68; O 2.81 0.87 -1.99; Al -0.58 2.02 -2.88"}}}}, "charges_with_no_value": {"0": "In r²SCAN an electron lies in the film, away from the guest, in most or all of the cells."}, "doubts": ["Some of these results are doubtful; see the notes after them."], "notes_on_the_results": {"doubts": ["At charge +1 in cell 3, the film ends 0.27 eV lower in r²SCAN once the guest is taken out again, and that gain isn't counted."]}, "run_times": ["the guest's starting places, by geometry alone, 4 runs: 7 s each on 4 vCPUs (AMD EPYC).", "relaxations with a learned potential, and not DFT, 16 runs (111 atoms): 4 to 24 s each on one shared H100.", "relaxations at each charge, in r²SCAN at the searches' cutoff, in our DFT code, 4 runs (111 atoms): 267 to 407 s each on 8 vCPUs (AMD EPYC).", "single points in r²SCAN, then r²SCAN+rVV10, then PBEsol, with the search for lower states, in our DFT code, 8 runs (110 to 111 atoms): 32 to 68 s each on 8 vCPUs (AMD EPYC, Intel Xeon).", "single points in HSE06, then DD-PBE0, with the search for lower states, in our DFT code, 4 runs (110 atoms): 12 to 19 s each on one H200.", "relaxations at each charge, in r²SCAN at the searches' cutoff, in our DFT code, 3 runs: 4 to 7 s each on 4 vCPUs (Intel Xeon).", "single points in HSE06, then DD-PBE0, with the search for lower states, in our DFT code, 4 runs (111 atoms): 125 to 259 s each on 16 vCPUs (Intel Xeon).", "relaxations of the film with the guest taken out, in r²SCAN at the searches' cutoff, in our DFT code, 4 runs (110 atoms): 109 to 326 s each on 4 vCPUs (Intel Xeon).", "single points in r²SCAN, with the search for lower states, in our DFT code, 3 runs (110 atoms): 28 to 126 s each on 8 vCPUs (AMD EPYC, Intel Xeon).", "the free atom in r²SCAN, in our DFT code (1 atoms): 30 s on 8 vCPUs (AMD EPYC).", "the free atom in r²SCAN+rVV10, in our DFT code (1 atoms): 37 s on 8 vCPUs (AMD EPYC).", "the free atom in PBEsol, in our DFT code (1 atoms): 22 s on 8 vCPUs (AMD EPYC).", "the free atom in HSE06, in our DFT code (1 atoms): 32 s on 8 vCPUs (AMD EPYC).", "the free atom in DD-PBE0, in our DFT code (1 atoms): 68 s on 8 vCPUs (Intel Xeon).", "the guest's own crystal, relaxed in r²SCAN, in our DFT code (1 atoms): 26 s on 8 vCPUs (AMD EPYC).", "the guest's own crystal, relaxed in r²SCAN+rVV10, in our DFT code (1 atoms): 19 s on 8 vCPUs (AMD EPYC).", "the guest's own crystal, relaxed in PBEsol, in our DFT code (1 atoms): 12 s on 8 vCPUs (AMD EPYC)."]}